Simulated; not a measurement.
{"formula": "Ca2ZnFeSi4O12", "space_group": "C2", "property": "relaxed structure and formation energy", "method": {"name": "r²SCAN+U (U = 2.5 eV on Fe)", "program": "dft", "known_error": "On oxides and halides with a U in our tests, it missed measured formation enthalpies by 0.03 eV per atom and volumes by 1% on average. Its competing phases and elements may have used any of our builds. Put on one zero, their energies agreed within 0.13 meV per atom in nine of ten, but about one magnetic run in fifty ended in another state."}, "notes": ["A learned potential took the relaxation's first steps, and DFT finished it. No distortion of lower symmetry was looked for, except any that an order of spins or orbitals brings, so the crystal may be unstable against one.", "The hull is built from a list of measured and predicted phases of these elements, in the same method. Most of those were relaxed by a learned potential and then loosely by DFT, which in a few left the potential's cell as it was.", "The energies of the metals with a U, and of O₂, F₂ and Cl₂, each have a shift that is fitted to measured formation enthalpies.", "A label such as Ca1 counts that element's sites, in the structure's order.", "Our list of phases has no other structure of this formula, so none was compared.", "The relaxed crystal is itself among the listed phases, one from the Materials Project.", "Its gap is called direct or indirect in the zone of the magnetic cell, which is twice as large as the crystal's primitive cell and folds its bands.", "In our tests on oxides, the gap in r²SCAN with a U missed measured ones by 0.5 eV on average, and was about as often too wide as too narrow.", "r²SCAN+U can choose the wrong magnetic order, or give one to a crystal that really has none."], "caution": "Some of these results are doubtful; see the notes after them.", "values": {"formation_energy_eV_per_atom": -2.945, "energy_above_hull_meV_per_atom": 6, "band_gap_eV": 3.03, "gap_is_direct": true, "least_direct_gap_eV": 3.03, "density_g_per_cm3": 3.75, "volume_Å3_per_atom": 11.21, "magnetic_order": "antiferromagnetic", "kind_of_order_is_decided_in_this_method": true, "net_moment_μB_per_formula_unit": 0.0, "dimensions_of_bonding": 3, "is_polar": true, "nearest_neighbours_Å": {"Si–O": 1.59, "Zn–O": 2.07, "Fe–O": 2.09, "Ca–O": 2.33}, "neighbours": {"Ca1": "8 O (4 at 2.33 to 2.34 and 4 at 2.63 to 2.75 Å)", "Ca2": "8 O at 2.33 to 2.73 Å", "Zn": "6 O (2 at 2.07, 2 at 2.10 and 2 at 2.15 Å) [ZnO₆ octahedron, angles 80 to 94°]", "Fe": "6 O (2 at 2.09, 2 at 2.13 and 2 at 2.16 Å) [FeO₆ octahedron, angles 81 to 94°]", "Si1 and Si2": "4 O at 1.59 to 1.69 Å [SiO₄ tetrahedron, angles 104 to 117°]", "O1 and O2": "1 Si at 1.60 to 1.61 Å, 1 Zn at 2.10 to 2.15 Å, 1 Fe at 2.13 to 2.16 Å and 1 Ca at 2.34 to 2.35 Å", "O3": "1 Si at 1.59 Å, 1 Zn at 2.07 Å (Si–O–Zn 145°) and 1 Ca at 2.33 Å", "O4": "1 Si at 1.59 Å, 1 Fe at 2.09 Å and 1 Ca at 2.33 Å", "O5 and O6": "2 Si at 1.67 to 1.69 Å (136 to 137° apart) and 2 Ca at 2.59 to 2.75 Å"}, "shortest_distances_of_other_pairs_Å": {"Si–Si": 3.11, "Ca–Si": 3.11, "Zn–Fe": 3.12, "Ca–Fe": 3.22, "Ca–Zn": 3.22, "Zn–Si": 3.25, "Fe–Si": 3.26}, "lowest_mixture_of_other_formulas": [{"formula": "CaFeSi2O6", "space_group": "C2/c", "share_of_atoms": 0.5, "formation_energy_eV_per_atom": -2.93, "structure_is_from": "the Materials Project"}, {"formula": "CaSiO3", "space_group": "P-1", "share_of_atoms": 0.25, "formation_energy_eV_per_atom": -3.365, "structure_is_from": "the Materials Project"}, {"formula": "Zn2SiO4", "space_group": "R-3", "share_of_atoms": 0.175, "formation_energy_eV_per_atom": -2.347, "structure_is_from": "the Materials Project"}, {"formula": "SiO2", "space_group": "P3_221", "share_of_atoms": 0.075, "formation_energy_eV_per_atom": -3.12, "structure_is_from": "the Materials Project"}], "energy_above_that_mixture_meV_per_atom": 6}, "structure": {"cell": {"a": 9.825, "b": 8.993, "c": 5.261, "beta": 105.33}, "sites": [["Ca", "2a", 0, 0, 0], ["Ca", "2b", 0, 0.5988, 0.5], ["Zn", "2a", 0, 0.3922, 0], ["Fe", "2b", 0, 0.2059, 0.5], ["Si", "4c", 0.2124, 0.705, 0.0168], ["Si", "4c", 0.2131, 0.89, 0.5185], ["O", "4c", 0.1174, 0.3891, 0.3956], ["O", "4c", 0.1186, 0.2093, 0.9032], ["O", "4c", 0.138, 0.5495, 0.9254], ["O", "4c", 0.1377, 0.0445, 0.427], ["O", "4c", 0.1491, 0.8165, 0.7543], ["O", "4c", 0.1509, 0.7782, 0.2561]], "relaxed_in": "r²SCAN+U (U = 2.5 eV on Fe)", "before_relaxation": {"source": "a calculated one from the Materials Project", "space_group": "C2", "cell": {"a": 9.987, "b": 9.082, "c": 5.329, "beta": 105.63}, "sites": [["Ca", "2a", 0, 0, 0], ["Ca", "2b", 0, 0.5953, 0.5], ["Zn", "2a", 0, 0.3932, 0], ["Fe", "2b", 0, 0.2023, 0.5], ["Si", "4c", 0.2128, 0.7053, 0.016], ["Si", "4c", 0.2136, 0.8896, 0.5181], ["O", "4c", 0.1175, 0.3864, 0.3953], ["O", "4c", 0.1189, 0.2074, 0.9028], ["O", "4c", 0.1368, 0.5509, 0.9235], ["O", "4c", 0.1389, 0.0444, 0.4256], ["O", "4c", 0.1499, 0.8165, 0.7531], ["O", "4c", 0.1518, 0.7788, 0.2542]]}}, "notes_on_the_results": {"notes": ["The lowest orders that were compared lie within 1 meV per magnetic atom of each other, so in this method the crystal would order only below about 10 K, if at all, unless other pairs of spins couple more strongly.", "Through its 8 O, Ca1 shares edges with 2 Ca, 1 Zn, 2 Fe and 4 Si, and corners with 4 Si. Through its 8 O, Ca2 shares edges with 2 Ca, 2 Zn, 1 Fe and 4 Si, and corners with 4 Si. Through its 6 O, Zn shares edges with 3 Ca and 2 Fe, and corners with 6 Si. Through its 6 O, Fe shares edges with 3 Ca and 2 Zn, and corners with 6 Si. Through its 4 O, Si1 shares edges with 2 Ca, and corners with 2 Ca, 2 Zn, 1 Fe and 2 Si (Si–O–Si 136 to 137°). Through its 4 O, Si2 shares edges with 2 Ca, and corners with 2 Ca, 1 Zn, 2 Fe and 2 Si (Si–O–Si 136 to 137°).", "The formation energy is relative to fcc Ca, hcp Zn, Fe's fitted energy, diamond Si and O₂'s fitted energy.", "Occupations of the d shells' natural orbitals, out of 1 for each spin, with U = 2.5 eV on Fe: Fe, majority 1.00 × 3, 0.99 × 2 and minority 0.99, 0.10, 0.09, 0.03 × 2.", "The electrons with a U may settle in several states, and this is the lowest that a search found in this cell."]}, "run_times": {"relaxation_and_ground_state": ["The learned potential PET-OMat, first guess at the structure, which DFT may not use (20 atoms): 9 s on 4 vCPUs (Intel Xeon).", "r²SCAN+U single point, 2 runs (20 atoms, spin-polarised): 73 s (45 k-points) and 3.1 min (48 k-points) on 4 vCPUs (AMD EPYC).", "r²SCAN+U search for the lowest filling of the orbitals, 2 runs (spin-polarised, light settings): 24 s (40 atoms, 6 k-points) and 48 s (20 atoms, 12 k-points) on 4 vCPUs (AMD EPYC).", "r²SCAN+U single point, 5 runs (20 atoms): from 14 s (48 k-points, light settings) to 33 s (45 k-points, spin-polarised) on 4 vCPUs (AMD EPYC), summing to 2.1 min.", "r²SCAN+U single point, 10 runs (spin-polarised): from 10 s (40 atoms, 16 k-points, light settings) to 43 s (40 atoms, 90 k-points) on 16 vCPUs (AMD EPYC), summing to 3.5 min.", "r²SCAN+U relaxation (20 atoms, 45 k-points, spin-polarised, 6 steps): 23 s on 16 vCPUs (AMD EPYC).", "r²SCAN+U single point with band energies, 2 runs (40 atoms, 90 k-points, spin-polarised): 63 s (bands at 17 k-points) and 1.8 min (bands at 67 k-points) on 16 vCPUs (AMD EPYC).", "Together these used 2.3 vCPU-hours."]}}